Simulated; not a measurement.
{"formula": "Y2HfFe9", "space_group": "R-3m", "property": "electric field gradients and quadrupole couplings", "method": {"name": "r²SCAN", "program": "dft", "known_error": "In our tests on 74 crystals, none a known magnet or with a U, 83 quadrupole couplings lay typically 10% from the measured ones, but small ones can be far off, and in four salts with nearly degenerate d orbitals Fe's Mössbauer splittings were mostly 1.6 to 3 times too large."}, "notes": ["The gradients are for atoms at rest. Vzz is the tensor's principal value of largest size. A coupling is the size of eQVzz/h, for the isotope's tabulated quadrupole moment Q (Stone, IAEA, INDC(NDS)-0833, 2021). A site's number counts its element's sites in the structure's order.", "Spin–orbit coupling is left out, which can move the gradients at and beside Hf. In our tests it moved some heavy elements' by next to nothing, and Bi's in Bi₂Se₃ by over half.", "At Y, Fe1, Fe2 and Fe3, a coarser mesh of k-points may change the gradient by up to a quarter, or by 0.04 × 10²¹ V/m² where it is small.", "The gradients are those of the magnetic state, whose order, uneven filling of the orbitals or slight distortion can give a site a gradient or an asymmetry that the structure's symmetry forbids. Where it makes a site's atoms differ, the largest is given. An NQR line leaves out the hyperfine field of that order, which would split it.", "The remaining notes are on the crystal's structure and ground state.", "r²SCAN puts the magnetic metals Cr, Fe and Co too low in energy beside many of their compounds, so one that has been made can seem unstable, most of all where that element is among its competing phases.", "r²SCAN can give a metal moments that are too large, or that the real one lacks, and can choose the wrong order."], "structure": {"cell": {"a": 5.074, "c": 24.423}, "sites": [["Y", "6c", 0, 0, 0.1414], ["Hf", "3a", 0, 0, 0], ["Fe", "3b", 0, 0, 0.5], ["Fe", "6c", 0, 0, 0.3327], ["Fe", "18h", 0.166, 0.834, 0.413]], "relaxed_in": "r²SCAN", "starting_structure": "a guess, made by putting other elements into a known structure and scaling its cell"}, "values": {"sites": {"Y": {"Vzz_1e21_V_per_m2": -0.49, "asymmetry": 0.0}, "Hf": {"Vzz_1e21_V_per_m2": 17.2, "asymmetry": 0.0, "Vzz_axis": "along c", "isotope": "177Hf", "quadrupole_coupling_size_MHz": 1405, "highest_NQR_line_MHz": 301}, "Fe1": {"Vzz_1e21_V_per_m2": -5.02, "asymmetry": 0.0}, "Fe2": {"Vzz_1e21_V_per_m2": -6.84, "asymmetry": 0.0}, "Fe3": {"Vzz_1e21_V_per_m2": -5.73, "asymmetry": 0.46}}}, "ground_state": {"method": "r²SCAN", "program": "dft", "energy_above_hull_meV_per_atom": 95, "magnetic_order": "ferrimagnetic"}, "run_times": {"this_property": ["r²SCAN single point with electric field gradients, 2 runs (12 atoms, spin-polarised): 33 s (500 k-points) and 71 s (1,323 k-points) on 16 vCPUs."]}}